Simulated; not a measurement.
{"property": "capture of carriers at a defect's level", "host": "Hf₀.₅Zr₀.₅O₂ in hafnia's polar orthorhombic form, with Hf and Zr in alternate (001) planes", "formula": "HfZrO4", "space_group": "Pc", "defect": "Al on a site of Zr next to N on a site of O", "symbol": "Al_Zr–N_O", "level": "(+1/0)", "lies_on": "site 1 of O's 4 kinds (1 Hf and 2 Zr at a mean 2.11 Å in the crystal)", "method": "Every value is calculated by DFT, and not measured, in our plane-wave PAW DFT code. Each is under its method's name: the screened hybrid HSE06; DD-r²SCAN, which is r²SCAN with a share of 1/ε∞ = 0.205 of unscreened exact exchange; the middle-range hybrid HISS; or plain r²SCAN, whose gap is too narrow. The cell has 144 sites, on r²SCAN's lattice, with one mean-value k-point and smooth cutoffs centred on 510 eV (HSE06 and HISS) and 540 eV (DD-r²SCAN and r²SCAN). Each charge's start came from a search of many sites, shapes and spins in r²SCAN and HSE06, on an earlier build. HSE06 relaxed those starts. To find two states that a downhill path joins, one charge's structure is then given the other charge and relaxed. Each method relaxed both states at those spins, and followed each along the line through the minima, with closed shells kept unpolarised. Lower electronic states were searched for at both minima's structures, and not at the other points. The points take a looser SCF tolerance than the default, which moved a test's energy by under 0.2 meV. Where the carrier leaves its orbital on the defect, the difference of the two curves is extended as a straight line. Levels have Kumagai and Oba's correction (Phys. Rev. B 89, 195205), and count from that method's own band edges. The ions beyond the cell are added, as a second vibration that a point charge displaces, to the relaxation energies, Huang–Rhys factors, light, barriers and cross-sections. Cross-sections follow Alkauskas, Yan and Van de Walle (Phys. Rev. B 90, 075202), on each method's anharmonic curves. All take HSE06's electron–phonon coupling with the bands within 26 meV of the edge, uncorrected for the cell's charge, and a point charge's Sommerfeld factor at HSE06's harmonic mean mass. That analysis is by our own code. There is no spin–orbit coupling, dispersion term, vibrational entropy or narrowing of the gap by vibrations.", "lab_check": {"result": "This kind missed most of the marks that were set before it was compared with measurements. Only its levels passed. The figures are HSE06's, mostly for Si, Ge and GaN, and no gate oxide or silicon nitride was checked.", "levels": "Passed in HSE06 and DD-r²SCAN, and missed in the other two. 55 of 57 were found, and missed by 0.13 eV on average (10% of the gap), and by up to 0.67. DD-r²SCAN's missed by 0.13, HISS's by 0.18 and r²SCAN's by 0.28. Differences within a host missed by 0.14 eV, which is 90% of their mean size, though those over 0.2 eV had the right sign in 93% of pairs. The only three in oxides (Ga₂O₃ and ZnO) were all about 0.4 eV too shallow (34 to 71% of their depth). HSE06's gaps of GaN and AlN are 8% too narrow, and the other hybrids' 5 to 16% too wide. Oxides' gaps may be further off.", "relaxation_energies": "Missed. 20 were too large by 0.17 eV on average (53% of the measured mean), as an offset and not a factor, and the other hybrids' were larger still. In GaN about 0.07 eV of that comes from how the measured ones are defined. Changes within a host were good to 28%, and those over 0.1 eV had the right sign in 96% of pairs. Ten phonon energies were 37% too low, largely as they leave out the ions beyond the cell.", "light": "Missed. All 16 energies were too low, by 0.45 eV on average (17%; DD-r²SCAN's missed by 12% and HISS's by 11%) and by up to 1.3 in ZnO, though changes over 0.2 eV within a host all had the right sign. Ten widths in GaN were within 11% on average, but their order was unreliable.", "cross_sections": "Missed badly. 30 of 44 got a value. The 16 that release under three times their relaxation energy were off by a median factor of 10, and by up to 10⁵. The other 14 were off by a median factor of about 6,000, and by up to 10¹⁰ or more, nearly all too low, as were all 7 at attractive centres.", "barriers": "Missed. The cross-sections' own had a value for only 11, which missed by 0.02 eV on average, or as much as their size. Of the 16 classical barriers on the curves, 8 were under 0.1 eV, and the rest were 0.12 to 2.3 eV. So a high barrier or a small cross-section here doesn't show that the real capture is slow."}, "known_error": "A random sample, of 69 levels of 25 defects, was repeated in HSE06 in a cell about twice as large, at one k-point. In gaps over 2 eV the levels moved by 0.3% of the gap on average, the relaxation energies by 1.5% of their mean and the barriers by 5% of theirs. In narrower gaps those were 1.3%, 7% and 27%, the last mostly in a few cases. Cross-sections typically moved under twofold, but at worst by over 10⁵ (in Ge). By the later, fuller set of those repeats, about one in nine distances between the minima, and one in seven Huang–Rhys factors, moved by 10% or more. Searching 26 crossings in all coordinates changed their barriers by about 20% of their mean, and lowered 5 by over 0.1 eV. In a small cell, VASP's HSE06 repeated 172 sums of the two relaxation energies to 0.3% of their mean in the wider gaps, and to 0.5% in the narrower. In one more it ended in another electronic state, and was 55% higher. A barrier that rests on an extended curve is rough. Searching 61 defects again, with three times the random moves, found a lower state at 7 of their 183 stable charges (4%).", "definitions": "Q is the mass-weighted distance along the straight line from the higher charge's minimum (x = 0) to the lower's (x = 1). A charge's relaxation energy is its energy at the other's structure above its own minimum. Its phonon energy is from the cell's curvature along Q about that minimum, and its Huang–Rhys factor counts the phonons in its relaxation. A barrier on the curves is the least classical energy at which the two states meet, with the carrier at its band's edge. Tunnelling or a crossing off the line can make a real activation energy far lower, and a repulsive centre's field adds to it. Marcus's is (released − λ)²/4λ, for the mean relaxation energy λ, where the two are within twofold. A capture is inverted if it releases more than the final charge's relaxation energy. Light's energies are vertical ones, between the level and that band's edge. They're given where they lie in the gap and both charges keep the carrier on the defect, and don't show that it glows. A width is at half height, for a Gaussian. It takes one vibration along the line for all those in the cell, and so is narrower than they would give wherever soft and stiff ones both take part. A cross-section is for direct capture by many phonons alone, into one final structure, and is the coefficient over √(3kT/m), with the density-of-states mass. It leaves out capture through excited or hydrogen-like states, other vibrations, Auger capture and light, so a real one can be far larger. The carrier is taken to be in its band, though many oxides trap holes by themselves. A host's atom between the sites, with an empty site beside it, has sometimes just swung aside by about 1 Å, with its bonds whole. A small v is a vacancy.", "notes_with_values_in_HSE06_unless_they_name_another_method": ["In this host HSE06 traps a hole with no defect, about 0.35 eV from its band's edge. So a defect binds one only by as much as its level is deeper than that.", "Some of these results are doubtful; see the notes after them."], "band_gap_eV": {"HSE06": 5.62, "DD-r²SCAN": 6.33, "HISS": 6.49, "r²SCAN": 4.47}, "level_above_valence_band_eV": {"HSE06": 2.77, "DD-r²SCAN": 3.19, "HISS": 3.44, "r²SCAN": 1.93}, "distance_between_the_minima_u½Å": {"HSE06": 2.87, "DD-r²SCAN": 2.89, "HISS": 3.92, "r²SCAN": 2.92}, "longest_move_of_an_atom_Å": {"HSE06": 0.24, "DD-r²SCAN": 0.25, "HISS": 0.34, "r²SCAN": 0.28}, "part_of_each_relaxation_energy_from_ions_beyond_the_cell_eV": 0.29, "states": [{"charge": 1, "net_spin_μB": 1, "structure_in_HSE06": "One Al lies 0.49 Å from a 7-fold site of Zr, with 4 O at 1.81 to 2.01 Å and 1 N at 1.93 Å. One N lies between the sites, with 1 O at 1.39 Å, 1 Al at 1.93 Å and 1 Hf at 2.34 Å. A 3-fold site of O is empty, 2.47 Å from the Al and 1.08 Å from the N. Those two atoms are 1.93 Å apart.", "relaxation_energy_eV": {"HSE06": 1.37, "DD-r²SCAN": 1.42, "HISS": 1.51, "r²SCAN": 1.3}, "phonon_energy_meV": {"HSE06": 35, "DD-r²SCAN": 35, "HISS": 32, "r²SCAN": 34}, "Huang_Rhys_factor": {"HSE06": 35.0, "DD-r²SCAN": 35.0, "HISS": 41.0, "r²SCAN": 33.0}}, {"charge": 0, "net_spin_μB": 0, "structure_in_HSE06": "One Al lies 0.40 Å from a 7-fold site of Zr, with 5 O at 1.84 to 2.29 Å and 1 N at 1.87 Å. One N lies 0.85 Å from a 3-fold site of O, with 1 O at 1.55 Å, 1 Al at 1.87 Å and 1 Hf at 2.16 Å. Those two atoms are 1.87 Å apart. Of the host's other atoms, these have drawn together: O–Hf from 3.28 to 2.72 Å.", "relaxation_energy_eV": {"HSE06": 1.29, "DD-r²SCAN": 1.33, "HISS": 1.37, "r²SCAN": 1.23}, "phonon_energy_meV": {"HSE06": 32, "DD-r²SCAN": 32, "HISS": 25, "r²SCAN": 30}, "Huang_Rhys_factor": {"HSE06": 35.0, "DD-r²SCAN": 36.0, "HISS": 47.0, "r²SCAN": 35.0}}], "electron_capture": {"reaction": "Al_Zr–N_O(+1) + e⁻ → Al_Zr–N_O(0)", "centre": "attractive", "energy_released_eV": {"HSE06": 2.85, "DD-r²SCAN": 3.14, "HISS": 3.05, "r²SCAN": 2.53}, "Marcus's_barrier_eV": {"HSE06": 0.43, "DD-r²SCAN": 0.57, "HISS": 0.45, "r²SCAN": 0.32}, "emitted_light_eV": {"HSE06": 1.56, "DD-r²SCAN": 1.82, "HISS": 1.68, "r²SCAN": 1.31}, "its_width_at_0_K_eV": {"HSE06": 0.55, "DD-r²SCAN": 0.55, "HISS": 0.51, "r²SCAN": 0.53}, "absorbed_light_that_frees_the_carrier_eV": {"HSE06": 4.22, "DD-r²SCAN": 4.56, "HISS": 4.56, "r²SCAN": 3.83}, "doubts_on_the_cross_section": "An attractive centre often captures much faster through its hydrogen-like states.", "direct_multiphonon_cross_section_at_300_K_cm²": {"HSE06": 1.8e-19, "DD-r²SCAN": 4.3e-21, "r²SCAN": 3.6e-18}, "its_range_among_the_hybrids_in_decades": 1.6, "in_HSE06": {"coupling_eV_per_u½Å": 0.018, "coupling_taken_at": "Al_Zr–N_O(0)", "Sommerfeld_factor_at_300_K": 9.2, "coefficient_at_300_K_cm³_per_s": 1.5e-12, "cross_section_cm²": {"150 K": 4.1e-20, "450 K": 9.8e-19}, "its_activation_energy_near_300_K_eV": 0.09}}, "hole_capture": {"reaction": "Al_Zr–N_O(0) + h⁺ → Al_Zr–N_O(+1)", "centre": "neutral", "energy_released_eV": {"HSE06": 2.77, "DD-r²SCAN": 3.19, "HISS": 3.44, "r²SCAN": 1.93}, "barrier_on_the_curves_eV": {"r²SCAN": 0.09}, "Marcus's_barrier_eV": {"HSE06": 0.39, "DD-r²SCAN": 0.6, "HISS": 0.7, "r²SCAN": 0.09}, "emitted_light_eV": {"HSE06": 1.4, "DD-r²SCAN": 1.77, "HISS": 1.94, "r²SCAN": 0.64}, "its_width_at_0_K_eV": {"HSE06": 0.57, "DD-r²SCAN": 0.58, "HISS": 0.52}, "absorbed_light_that_frees_the_carrier_eV": {"HSE06": 4.06, "DD-r²SCAN": 4.52, "HISS": 4.81, "r²SCAN": 3.16}, "direct_multiphonon_cross_section_at_300_K_cm²": {"HSE06": 2.6e-20, "DD-r²SCAN": 2.1e-22, "r²SCAN": 2.8e-17}, "its_range_among_the_hybrids_in_decades": 2.1, "in_HSE06": {"coupling_eV_per_u½Å": 0.003, "coupling_taken_at": "Al_Zr–N_O(+1)", "Sommerfeld_factor_at_300_K": 1.0, "coefficient_at_300_K_cm³_per_s": 1.9e-13, "cross_section_cm²": {"150 K": 4e-21, "450 K": 1.4e-19}, "its_activation_energy_near_300_K_eV": 0.1}}, "agreement_between_methods": {"the_level_lies": {"in the gap's lower half": "HSE06 and r²SCAN", "in the gap's upper half": "DD-r²SCAN and HISS"}, "the_lower_barrier_on_the_curves_is": {"the hole's": "HSE06, DD-r²SCAN, HISS and r²SCAN"}, "the_electron's_capture_is": {"inverted": "HSE06, DD-r²SCAN, HISS and r²SCAN"}, "the_hole's_capture_is": {"inverted": "HSE06, DD-r²SCAN, HISS and r²SCAN"}, "range_of_λ_among_the_hybrids_as_percent_of_its_mean": 8}, "atoms_in_HSE06": {"orbital_that_takes_the_carrier": "By Löwdin's projections at x = 0.5 and one k-point, which can make like atoms differ, it has 72% on N1 (mostly p) and 7% on O1 (mostly p), and 1% on the half of the atoms that is furthest from the defect.", "bonds_and_near_distances_that_change_most_Å_from_+1_to_0": ["O1–Hf1 2.903 → 2.716", "Hf1–N1 2.343 → 2.160", "O1–N1 1.395 → 1.553", "Hf2–N1 3.055 → 3.196", "Zr2–O7 3.091 → 2.970", "O11–Hf1 2.116 → 2.207"], "columns": "atom | place at x = 0, in Å from the defect's middle | move to x = 1, in Å | moments at x = 0 and 1, in μB | Bader charges likewise", "nearest_atoms": ["Al1 | -0.33 1.16 0.77 | 0.02 -0.12 -0.03 | 0.02 0.00 | 2.57 2.57", "N1 | -0.32 -0.35 -0.44 | 0.22 -0.07 0.02 | 0.71 0.00 | -0.62 -1.13", "O1 | -1.71 -0.33 -0.46 | 0.07 -0.04 -0.03 | 0.12 0.00 | -0.94 -1.05", "O2 | 1.09 1.91 1.60 | 0.01 -0.03 -0.02 | 0.00 0.00 | -1.50 -1.50", "O3 | -1.47 2.27 1.72 | 0.01 -0.05 -0.04 | 0.00 0.00 | -1.48 -1.47", "O4 | -0.78 -0.06 2.18 | 0.00 0.00 0.07 | 0.02 0.00 | -1.47 -1.47", "O5 | -1.18 2.15 -0.76 | 0.00 0.00 -0.03 | 0.01 0.00 | -1.47 -1.46", "Hf1 | 0.05 -1.82 -2.22 | -0.01 0.09 0.10 | 0.01 0.00 | 2.75 2.74", "O6 | 1.40 -2.90 -0.85 | 0.01 -0.08 0.00 | 0.00 0.00 | -1.40 -1.40", "Zr1 | 2.58 -1.84 0.49 | -0.07 0.01 -0.01 | 0.01 0.00 | 2.71 2.71", "O7 | -0.82 -0.15 -2.99 | -0.04 -0.03 -0.09 | 0.03 0.00 | -1.35 -1.36", "O8 | 3.18 -0.13 -0.36 | -0.02 0.01 0.01 | 0.00 0.00 | -1.37 -1.37", "O9 | 1.52 2.02 -0.96 | 0.04 0.06 -0.03 | 0.01 0.00 | -1.35 -1.34", "O10 | -1.23 -2.86 -0.88 | -0.01 -0.05 0.00 | 0.01 0.00 | -1.38 -1.38", "Hf2 | -2.47 0.93 -2.18 | 0.05 -0.02 0.03 | 0.02 0.00 | 2.78 2.79", "O11 | 1.17 -3.18 -3.39 | -0.01 0.02 0.01 | 0.00 0.00 | -1.39 -1.39", "Zr2 | -2.82 -1.78 -4.68 | 0.02 0.01 0.02 | 0.00 0.00 | 2.75 2.75"]}, "curves_in_HSE06": {"columns": "x | Q in u½Å | the cell's energy in eV above its own minimum, of Al_Zr–N_O(+1) | of Al_Zr–N_O(0). Brackets mark a point that the curve leaves out, as one charge's electrons are changing their state there or before it, and a dash one that wasn't obtained.", "points": ["-1.38 | -3.95 | 2.617 | 5.756", "-1.03 | -2.96 | 1.415 | 4.204", "-0.69 | -1.98 | 0.613 | 2.905", "-0.35 | -1.00 | 0.150 | 1.835", "0.00 | 0.00 | 0.000 | 1.002", "0.25 | 0.72 | 0.073 | 0.560", "0.50 | 1.43 | 0.285 | 0.247", "0.75 | 2.15 | 0.626 | 0.061", "1.00 | 2.87 | 1.088 | 0.000", "1.38 | 3.95 | 1.988 | 0.138", "1.79 | 5.12 | 3.196 | 0.596", "2.21 | 6.34 | (4.187) | 1.395", "2.66 | 7.63 | – | 2.587"]}, "host_crystal": {"primitive_cell_Å": ["0.0000 5.0511 0.0000", "-0.0077 0.0000 5.0781", "5.2654 0.0000 -0.0080"], "supercell_matrix": [[-2, 1, -1], [1, -2, -1], [-1, -2, 1]], "nearest_image_Å": 12.5, "means_over_directions_in_r²SCAN": {"optical_permittivity": 4.88, "static_permittivity": 23.6, "mean_longitudinal_optical_phonon_meV": 83}, "masses_of_one_band_and_valley_in_HSE06": {"electron": {"density_of_states": 1.8, "harmonic_mean": 1.8}, "hole": {"density_of_states": 2.5, "harmonic_mean": 1.7}}}, "notes_on_the_results": {"notes_with_values_in_HSE06_unless_they_name_another_method": ["In Al_Zr–N_O(+1), N has left its site.", "This Al_Zr–N_O(0) lies 0.28 eV above the lowest that was found at that charge, and so is metastable. The level between the two charges' lowest states is at 2.49 eV from the valence band's edge.", "Al_Zr–N_O(0) is never the lowest charge (a negative U), by at least 0.06 eV: +1 and -1 are equal at 2.44 eV from the valence band's edge.", "In HISS an atom ended over 0.25 Å from its start, so the values are for another structure than HSE06's."]}, "run_times": ["HSE06 relaxation and search for lower electronic states in our DFT code, 4 runs (144 atoms): 34 to 48 s each on one H100.", "HSE06 in our DFT code: both charges' relaxations, the points of both curves, and the searches for lower electronic states (144 atoms): 244 s on one H100.", "HSE06 relaxation of the perfect supercell, and band edges in the primitive cell, in our DFT code (144 atoms): 24 s on one H200.", "HSE06 electron–phonon couplings with the band edges in our DFT code (144 atoms): 146 s on one H100.", "DD-r²SCAN in our DFT code: both charges' relaxations, the points of both curves, and the searches for lower electronic states (144 atoms): 269 s on one H100.", "DD-r²SCAN relaxation of the perfect supercell, and band edges in the primitive cell, in our DFT code (144 atoms): 24 s on one H200.", "HISS in our DFT code: both charges' relaxations, the points of both curves, and the searches for lower electronic states (144 atoms): 293 s on one H100.", "HISS relaxation of the perfect supercell, and band edges in the primitive cell, in our DFT code (144 atoms): 34 s on one H200.", "r²SCAN in our DFT code: both charges' relaxations, the points of both curves, and the searches for lower electronic states (144 atoms): 938 s on 32 vCPUs (Intel Xeon 6975P-C).", "r²SCAN relaxation of the perfect supercell, and band edges in the primitive cell, in our DFT code (144 atoms): 17 s on 32 vCPUs (AMD EPYC)."]}